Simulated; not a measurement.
{"formula": "NaAgPuSe3", "space_group": "Cmcm", "property": "refractive index and optical absorption", "method": {"name": "r²SCAN+rVV10 by independent particles, moved to HSE06's gap, without excitons, local fields, phonons or spin–orbit coupling", "program": "dft", "known_error": "We have no test on magnets, and in our tests on 54 other crystals with direct gaps over 1.2 eV, it missed the refractive index measured below the gap by 3% on average."}, "notes": ["Spin–orbit coupling, which is left out, splits a partly filled f shell, and may change the gap and this spectrum markedly.", "The onsets share the error of HSE06's gap. We have no test on such magnets, and in our tests on four magnetic dioxides of actinides HSE06 missed the measured gap by 0.3 eV on average.", "The remaining notes are on the crystal's structure and ground state.", "A partly filled 5f shell has several states in r²SCAN, and a calculation can end in one that is up to 0.1 eV per atom above the lowest, with another gap and another ranking of the magnetic orders.", "r²SCAN puts the filled 5f levels of plutonium too high and the empty ones too low, so the real gap may be much wider than r²SCAN's.", "r²SCAN+rVV10 can choose the wrong magnetic order, or give one to a crystal that really has none."], "caution": "Some of these results are doubtful; see the notes after them.", "structure": {"cell": {"a": 4.173, "b": 13.334, "c": 10.767}, "sites": [["Na", "4c", 0, 0.249, 0.25], ["Ag", "4c", 0, 0.5371, 0.25], ["Pu", "4a", 0, 0, 0], ["Se", "4c", 0, 0.9159, 0.25], ["Se", "8f", 0, 0.361, 0.5484]], "relaxed_in": "r²SCAN+rVV10", "starting_structure": "a calculated one from the Open Quantum Materials Database"}, "values": {"refractive_index_at_long_wavelengths": 3.05, "electronic_permittivity": 9.29, "refractive_index_at_589_nm": 2.76, "refractive_index_at_589_nm_by_polarisation": {"along a": 2.83, "along b": 2.86, "along c": 2.75}, "birefringence_at_long_wavelengths": 0.592, "birefringence_at_589_nm": 0.11, "abbe_number": null, "onset_of_direct_absorption_at_1_per_μm_eV": 1.18, "onset_above_band_gap_eV": 0.31, "onset_of_direct_absorption_at_10_per_μm_eV": 1.34, "direct_absorption_at_589_nm_per_μm": 26, "efficiency_of_an_ideal_solar_cell_0.5_μm_thick_by_direct_absorption_percent": 21.9}, "ground_state": {"method": "r²SCAN+rVV10", "program": "dft", "energy_above_hull_meV_per_atom": 35, "magnetic_order": "antiferromagnetic"}, "notes_on_the_results": {"notes": ["Every transition is moved up by 0.66 eV, which makes the least direct gap 1.04 eV, as in HSE06. The band gap in HSE06 is 0.87 eV, and without phonons nothing is absorbed between the two.", "The transition across r²SCAN+rVV10's least direct gap is forbidden or nearly so: its Kane energy 2|p|²/m is under 0.01 eV. The first transition at that point whose mean Kane energy is 1 eV or more lies 2.57 eV higher.", "Some polarisation reaches 1 per μm at 1.17 eV, and at 1.49 eV all of them do, a spread of 0.32 eV. By axis, it is first reached at 1.17 eV along a, 1.49 eV along b and 1.20 eV along c.", "Up to 8 eV, the mean ε₂, smoothed by 0.1 eV, has peaks of 8.4 at 1.8 eV, 6.8 at 4.2 eV and 7.6 at 5.8 eV.", "Light of 589 nm lies above the direct gap, so the index there is the real part of a complex one, which we haven't tested and which can change fast with the wavelength. The mean index doesn't rise from 656 nm to 486, where it is 2.90 and 2.41, so it has no Abbe number.", "Sunlight (AM1.5G) offers 52.1 mA/cm² above the band gap of 0.87 eV, of which a film 500 nm thick on a mirror, with no reflection at its front, absorbs 41.3 by direct transitions. With only the radiative loss of a perfect absorber with that gap, a film's efficiency would be 21.9%. That is as uncertain as the absorption near the edge.", "The shift exceeds the gap that it corrects, so the strength of the absorption near the edge is uncertain. Where that absorption is strong, the index is uncertain too, even at long wavelengths. In a magnet one shift for all transitions is crude, and those within an ion's own shell, which colour many such crystals, are missing. With Pu, spin–orbit coupling could lower the edge by anything from almost nothing to about 1.2 eV, and no value from this spectrum is corrected for that. If p, d or f levels of Pu form a band edge, spin–orbit coupling mixes them, which can brighten a weak or forbidden transition, though not one that parity forbids, and can shrink the spread between polarisations. r²SCAN+rVV10 misplaces the f levels of Pu, so the transitions from or to them are unreliable.", "The remaining notes are on the crystal's structure and ground state.", "The ground state's moments on plutonium are the spins alone, without the orbital moments that spin–orbit coupling brings. The real moments on plutonium, and their order, may be quite different, or they may vanish.", "The ground state's band edges weren't searched for again with spin–orbit coupling, so its gap with that may be too wide."]}, "run_times": {"this_property": ["HSE06 single point with band energies, 2 runs (24 atoms, 12 k-points, bands at 7 k-points, spin-polarised): 24 to 26 min each on 32 vCPUs (Intel Xeon).", "PBEsol+U single point, 2 runs (24 atoms, 6 k-points, spin-polarised): 41 s to 23 min each on 4 vCPUs (Intel Xeon).", "PBEsol+U search for the lowest filling of the orbitals (24 atoms, 6 k-points, spin-polarised, light settings): 6.3 min on 4 vCPUs (Intel Xeon).", "r²SCAN+rVV10 single point with independent-particle optics, 2 runs (24 atoms, 72 k-points, spin-polarised): 1.9 min (1 k-point for the optics, 78 empty bands) and 52 min (157 empty bands, k·p interpolation between the k-points) on 16 vCPUs (Intel Xeon).", "Together these used 43 vCPU-hours."]}}